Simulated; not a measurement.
{"material": "amorphous Al₀.₇P₀.₃O₁.₈ on GaN", "family": "amorphous insulators on GaN and silicon carbide", "design": {"channel": "GaN", "host": "Al", "guest": "P", "share": 0.3, "nitrogen": 0}, "what": "one cell of amorphous Al₀.₇P₀.₃O₁.₈", "formula": "Al28O72P12", "method": "Quenched from the melt with the learned potential PET-MAD, which also gave the vibrations, and relaxed with its cell in r²SCAN (our DFT code). The gap with vibrations is from one snapshot, so its difference from the gap at rest is noisy. A gap is at Γ. It passes over one filled level for every 20 anions, and up to as many empty ones that are spread over fewer than ten atoms. The optical permittivity is from r²SCAN in VASP.", "check_against_measurements": {"summary": "Barriers for holes were compared with 18 photoemission values from three groups, mostly of simple oxides on GaN. A change of insulator within one group's values was 0.63 eV off, against 1.03 eV for predicting no change, but among the metal oxides alone it was hardly better than predicting no change. Barriers for electrons failed the same check (1.6 eV off, no better than no change), and oxynitrides, the interface's own dipole and the other properties are unchecked.", "properties": {"barrier for holes": {"bar": "missed, with an error in a change of 0.63 eV, where 0.5 was allowed and predicting no change gives 1.03", "least_change_taken_as_resolved": "0.65 eV"}}, "failed": {"barrier for electrons": "an error in a change of 1.63 eV, against a bar of 0.50 and 1.60 for predicting no change"}}, "caveats": ["The hybrid's gaps of these glasses can miss those of real films by about 2 eV either way. Silica's is 9.9 eV against a measured 8.9 (Afanas'ev and Stesmans, 2000), and MgO's barriers on GaN are 2.3 eV for holes and 0.1 for electrons, against a measured 1.2 and 2.8 (Supardan and colleagues, 2019)."], "caution": "Some of these results are doubtful; see the notes after them.", "quench_ps": 14.4, "partly_crystallised": false, "density_g_cm3": 2.372, "optical_permittivity_zz": 2.227, "gap_ev": {"r2scan": 5.166, "hse06": 6.255, "dielectric_dependent_pbe0": 9.044, "dielectric_dependent_pbe0_with_vibrations": 8.701}, "cations": {"Al": {"anions_around": 4.214, "median_bond_angstrom": 1.784}, "P": {"anions_around": 4.0, "median_bond_angstrom": 1.532}}, "largest_force_left_ev_angstrom": 0.042, "structure_from_learned_potential": {"lattice_angstrom": [[11.717, 0.0, 0.0], [0.0, 11.717, 0.0], [0.0, 0.0, 11.717]], "sites_fractional": [["Al", 0.0384, 0.1578, 0.6659], ["O", 0.6568, 0.6999, 0.963], ["P", 0.3956, 0.4078, 0.3358], ["O", 0.4, 0.205, 0.6672], ["P", 0.9785, 0.5691, 0.3455], ["Al", 0.6265, 0.3441, 0.3177], ["Al", 0.2828, 0.3048, 0.6854], ["O", 0.0086, 0.5986, 0.0401], ["O", 0.6009, 0.0689, 0.046], ["O", 0.2478, 0.1082, 0.464], ["O", 0.5425, 0.1504, 0.8153], ["Al", 0.7075, 0.8412, 0.6369], ["P", 0.4308, 0.1139, 0.7564], ["O", 0.7052, 0.2445, 0.4004], ["O", 0.6877, 0.8306, 0.7913], ["O", 0.9908, 0.3344, 0.6938], ["O", 0.6614, 0.5648, 0.5497], ["P", 0.8813, 0.4, 0.6832], ["O", 0.5618, 0.7868, 0.6119], ["Al", 0.4388, 0.253, 0.1663], ["O", 0.173, 0.2377, 0.9906], ["O", 0.2461, 0.6277, 0.5409], ["Al", 0.6955, 0.1281, 0.2919], ["Al", 0.2955, 0.5101, 0.8625], ["O", 0.8303, 0.6762, 0.8425], ["O", 0.8134, 0.7275, 0.6234], ["O", 0.2965, 0.3573, 0.8275], ["O", 0.0604, 0.2184, 0.208], ["O", 0.1852, 0.5222, 0.9598], ["O", 0.0756, 0.5635, 0.4307], ["Al", 0.1738, 0.1716, 0.1273], ["P", 0.3135, 0.6422, 0.6489], ["O", 0.9857, 0.0037, 0.1897], ["O", 0.2481, 0.5854, 0.7458], ["O", 0.9065, 0.1413, 0.5737], ["Al", 0.8014, 0.5978, 0.5434], ["Al", 0.2081, 0.4953, 0.4697], ["O", 0.8623, 0.7892, 0.0844], ["P", 0.0022, 0.9059, 0.658], ["O", 0.9482, 0.9073, 0.5384], ["O", 0.1451, 0.3509, 0.4074], ["O", 0.395, 0.39, 0.2041], ["Al", 0.9365, 0.0239, 0.8727], ["Al", 0.5714, 0.1874, 0.9557], ["O", 0.7201, 0.9666, 0.5685], ["O", 0.0086, 0.4166, 0.9212], ["Al", 0.2403, 0.2593, 0.4806], ["Al", 0.4313, 0.8715, 0.624], ["Al", 0.7247, 0.7562, 0.0953], ["P", 0.0667, 0.951, 0.102], ["O", 0.3626, 0.2922, 0.3884], ["Al", 0.0359, 0.2652, 0.9194], ["O", 0.0895, 0.0029, 0.663], ["O", 0.6204, 0.8597, 0.1012], ["P", 0.7048, 0.5043, 0.1215], ["Al", 0.5658, 0.6333, 0.6314], ["Al", 0.8365, 0.2449, 0.4817], ["O", 0.2465, 0.9475, 0.3232], ["Al", 0.3286, 0.0151, 0.2124], ["O", 0.0341, 0.6046, 0.8273], ["O", 0.0127, 0.152, 0.82], ["O", 0.9852, 0.6724, 0.2677], ["O", 0.1844, 0.018, 0.1169], ["O", 0.8004, 0.4789, 0.0351], ["O", 0.4197, 0.5621, 0.91], ["O", 0.3629, 0.9288, 0.5067], ["O", 0.6201, 0.0053, 0.249], ["O", 0.8651, 0.5753, 0.412], ["O", 0.5942, 0.4929, 0.0491], ["O", 0.8138, 0.3609, 0.5771], ["O", 0.5725, 0.2299, 0.2313], ["O", 0.2761, 0.394, 0.5689], ["O", 0.0904, 0.8256, 0.1204], ["O", 0.1704, 0.2214, 0.6304], ["Al", 0.8165, 0.3625, 0.942], ["O", 0.4397, 0.9601, 0.1295], ["O", 0.8247, 0.059, 0.368], ["P", 0.3191, 0.0103, 0.4157], ["P", 0.708, 0.7138, 0.8395], ["O", 0.4161, 0.0542, 0.3397], ["O", 0.0337, 0.9765, 0.979], ["O", 0.4434, 0.2526, 0.0103], ["O", 0.3153, 0.166, 0.1732], ["O", 0.9118, 0.9372, 0.7518], ["O", 0.898, 0.5331, 0.6545], ["O", 0.3342, 0.1195, 0.8479], ["O", 0.8005, 0.157, 0.1815], ["O", 0.9797, 0.4609, 0.2694], ["O", 0.5205, 0.4326, 0.3707], ["O", 0.6981, 0.2641, 0.973], ["Al", 0.556, 0.5809, 0.9349], ["Al", 0.9265, 0.1261, 0.264], ["O", 0.0369, 0.7826, 0.6865], ["O", 0.9323, 0.2462, 0.3677], ["O", 0.4452, 0.9933, 0.712], ["O", 0.6226, 0.6206, 0.7871], ["Al", 0.0385, 0.3307, 0.3095], ["O", 0.9088, 0.2536, 0.9976], ["Al", 0.8451, 0.0115, 0.5094], ["Al", 0.7948, 0.1562, 0.0327], ["P", 0.0581, 0.5399, 0.9364], ["Al", 0.9825, 0.7187, 0.1262], ["O", 0.8084, 0.3938, 0.7932], ["O", 0.7113, 0.6256, 0.169], ["O", 0.8115, 0.0462, 0.9412], ["O", 0.7096, 0.4218, 0.2206], ["Al", 0.9373, 0.6733, 0.7305], ["O", 0.4304, 0.5802, 0.6408], ["O", 0.3374, 0.7681, 0.677], ["P", 0.5698, 0.9741, 0.1336], ["Al", 0.3138, 0.2443, 0.9285], ["O", 0.3176, 0.5063, 0.3642]]}, "structure_after_r2scan": {"lattice_angstrom": [[11.7, 0.264, -0.47], [0.264, 11.633, 0.07], [-0.47, 0.07, 11.75]], "sites_fractional": [["Al", 0.0415, 0.1203, 0.6788], ["O", 0.6536, 0.718, 0.9591], ["P", 0.4109, 0.4279, 0.3213], ["O", 0.3833, 0.1894, 0.6627], ["P", 0.9656, 0.5678, 0.3538], ["Al", 0.6386, 0.3542, 0.3058], ["Al", 0.2626, 0.2913, 0.6746], ["O", 0.0436, 0.6029, 0.063], ["O", 0.5918, 0.0618, 0.0493], ["O", 0.2526, 0.1316, 0.4601], ["O", 0.5345, 0.1475, 0.8198], ["Al", 0.6974, 0.845, 0.6298], ["P", 0.4235, 0.1045, 0.7595], ["O", 0.7255, 0.2545, 0.3924], ["O", 0.6817, 0.8414, 0.7838], ["O", 0.9887, 0.3526, 0.7593], ["O", 0.6593, 0.5605, 0.5517], ["P", 0.8789, 0.4028, 0.7003], ["O", 0.5532, 0.786, 0.605], ["Al", 0.4318, 0.2621, 0.163], ["O", 0.1658, 0.2292, 0.9749], ["O", 0.2467, 0.6314, 0.5247], ["Al", 0.7061, 0.1356, 0.2854], ["Al", 0.2947, 0.5052, 0.8513], ["O", 0.8269, 0.6821, 0.8511], ["O", 0.8035, 0.7284, 0.6284], ["O", 0.2913, 0.3526, 0.815], ["O", 0.0523, 0.2215, 0.1933], ["O", 0.206, 0.5213, 0.9618], ["O", 0.0648, 0.5432, 0.4439], ["Al", 0.167, 0.1779, 0.1165], ["P", 0.3113, 0.6377, 0.6403], ["O", 0.9941, 0.0041, 0.1923], ["O", 0.2426, 0.5761, 0.7255], ["O", 0.9136, 0.1254, 0.5748], ["Al", 0.795, 0.6022, 0.5461], ["Al", 0.2125, 0.4989, 0.4537], ["O", 0.8714, 0.7906, 0.0863], ["P", 0.0006, 0.8849, 0.6677], ["O", 0.9477, 0.8916, 0.5439], ["O", 0.1705, 0.3627, 0.3569], ["O", 0.3886, 0.4049, 0.1923], ["Al", 0.929, 0.0143, 0.876], ["Al", 0.5593, 0.1841, 0.9616], ["O", 0.7184, 0.964, 0.5528], ["O", 0.0289, 0.4136, 0.9685], ["Al", 0.273, 0.2763, 0.4383], ["Al", 0.4221, 0.8669, 0.6301], ["Al", 0.7342, 0.7615, 0.0957], ["P", 0.0734, 0.9479, 0.1098], ["O", 0.4011, 0.3085, 0.3803], ["Al", 0.0218, 0.2733, 0.8968], ["O", 0.0955, 0.9715, 0.6788], ["O", 0.6229, 0.8567, 0.1223], ["P", 0.7094, 0.5102, 0.1148], ["Al", 0.5636, 0.6309, 0.6283], ["Al", 0.8599, 0.2408, 0.4804], ["O", 0.2392, 0.9675, 0.3238], ["Al", 0.3286, 0.0226, 0.2178], ["O", 0.0286, 0.5921, 0.8481], ["O", 0.9986, 0.135, 0.8208], ["O", 0.9841, 0.673, 0.2814], ["O", 0.1863, 0.0208, 0.1164], ["O", 0.7908, 0.4799, 0.0215], ["O", 0.4213, 0.5646, 0.8854], ["O", 0.3464, 0.9373, 0.517], ["O", 0.6243, 0.0147, 0.2573], ["O", 0.8562, 0.5862, 0.4171], ["O", 0.5891, 0.5145, 0.0495], ["O", 0.8452, 0.3504, 0.5847], ["O", 0.5744, 0.2401, 0.2259], ["O", 0.2656, 0.3782, 0.5521], ["O", 0.1042, 0.8238, 0.1433], ["O", 0.1429, 0.2158, 0.6618], ["Al", 0.7878, 0.3605, 0.9321], ["O", 0.439, 0.963, 0.1421], ["O", 0.8365, 0.0603, 0.3645], ["P", 0.3158, 0.0215, 0.4201], ["P", 0.7041, 0.725, 0.8391], ["O", 0.4174, 0.0534, 0.3535], ["O", 0.0308, 0.9596, 0.9851], ["O", 0.4306, 0.2503, 0.0098], ["O", 0.3104, 0.1764, 0.1784], ["O", 0.9116, 0.9248, 0.7538], ["O", 0.8923, 0.5331, 0.6646], ["O", 0.331, 0.1097, 0.8471], ["O", 0.8056, 0.1612, 0.1763], ["O", 0.955, 0.4622, 0.2757], ["O", 0.5371, 0.4575, 0.3453], ["O", 0.6832, 0.2627, 0.9733], ["Al", 0.5522, 0.5976, 0.9267], ["Al", 0.9362, 0.1247, 0.2645], ["O", 0.034, 0.7597, 0.6989], ["O", 0.9581, 0.2398, 0.3733], ["O", 0.4462, 0.9809, 0.7237], ["O", 0.6202, 0.6306, 0.786], ["Al", 0.0373, 0.3329, 0.2949], ["O", 0.8964, 0.256, 0.973], ["Al", 0.8456, 0.0027, 0.5051], ["Al", 0.799, 0.1576, 0.0265], ["P", 0.0744, 0.5334, 0.9598], ["Al", 0.9957, 0.72, 0.1398], ["O", 0.7842, 0.3992, 0.7849], ["O", 0.7313, 0.6275, 0.1658], ["O", 0.8077, 0.041, 0.9434], ["O", 0.7203, 0.4203, 0.2091], ["Al", 0.9312, 0.6654, 0.747], ["O", 0.4308, 0.575, 0.6355], ["O", 0.3329, 0.7623, 0.6761], ["P", 0.5692, 0.9746, 0.1441], ["Al", 0.3008, 0.2385, 0.9181], ["O", 0.3289, 0.5188, 0.3625]]}, "notes_on_the_results": {"known_limit": "Against 12 measured cases on GaN and SiC, ten of this method's conduction edges were within about 0.8 eV, as often high as low. MgO's was about 3 eV too low, and that of an oxide of Al and Ti 1.5 eV too high. So a change in the barrier for electrons between insulators was no better than predicting none. "}, "run_times": ["r²SCAN and HSE06 on the channel's crystal in our DFT code (4 atoms): 11 s on 16 vCPUs (Intel Xeon).", "melt, quench and vibrations of the glass with PET-MAD, 6 runs (112 atoms): 2,508 to 2,716 s each on 4 vCPUs (AMD EPYC).", "r²SCAN relaxation of the glass in our DFT code, 6 runs (112 atoms): 93 to 296 s each on 16 vCPUs (AMD EPYC, Intel Xeon).", "levels of the glass in our DFT code, once with HSE06 and twice with dielectric-dependent PBE0, 6 runs (112 atoms): 156 to 320 s each on 16 vCPUs (AMD EPYC).", "melt and quench of the insulator on the channel with PET-MAD, 10 runs (300 atoms): 800 to 1,832 s each on 16 vCPUs (AMD EPYC, Intel Xeon).", "r²SCAN relaxation of the stack in our DFT code, 10 runs (390 atoms): 252 to 470 s each on 16 vCPUs (AMD EPYC, Intel Xeon)."]}